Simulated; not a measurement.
{"material": "amorphous Ge₃₇Si₈Se₅₅", "family": "chalcogenide glasses", "design": {"Ge": 37, "As": 0, "Sb": 0, "Si": 8, "Ga": 0, "chalcogens": {"Se": 100}}, "nominal_atomic_percent": {"Ge": 37, "Si": 8, "Se": 55.0}, "method": "A learned potential (a NEP fitted to r²SCAN-D3) cooled 16 melts of about 400 atoms from 1400 K at 0.5 K/ps in LAMMPS. The melts were cooled under 0.1 GPa, which was then released. The densities and neighbours are the potential's, at 300 K, over the 16 that stayed amorphous. The mean coordination counts an atom's neighbours, which lie within 1.18 times the sum of the covalent radii. The neighbours are counted in the same way. The rest are means over small cells, which the potential quenched faster. r²SCAN-D3 in the DFT code relaxed the atoms without spin, in a cell whose volume the potential had set, and HSE06 was run on the result. A gap lies between a cell's highest filled and lowest empty levels at Γ. The gap without tail states leaves about four orbitals per hundred atoms out of each band. The formation energy is from the elements' crystals, with no correction. The quench is many orders of magnitude faster than any real melt's, and the glass has no hydrogen or pores, so a deposited film may be denser or lighter. This composition may crystallise or unmix when it is really melted. In tests r²SCAN-D3 lowered the potential's resting cells by 20 to 75 meV/atom, so the potential's structures are approximate.", "check_against_measurements": {"summary": "This method's density was compared with 44 bulk chalcogenide glasses. It was 5% low on average and 12% low at worst, and a change between any two was off by 4.4% (root mean square). Between like glasses of one series it did no better than keeping the volume of an atom constant. The error follows the composition, for a reason that is unchecked. Ge–As–Se glasses with at most 25% Ge and at least 60% Se were 6 to 10% too light and GeS₂ 12%, while selenides with 33 to 40% Ge were within 2%, glasses with Ga within about 3%, and tellurides 0 to 5% too light. The number density is the same quantity over the known mean mass, so it has the same errors. No deposited film was compared, and nor was any gap, formation energy or coordination number.", "properties": {"density": {"bar": "met", "least_change_taken_as_resolved": "13%"}, "number density": {"bar": "met", "least_change_taken_as_resolved": "13%"}}}, "density_g_per_cm3": {"mean": 4.317, "standard_error": 0.01}, "atoms_per_nm3": {"mean": 35.833, "standard_error": 0.079}, "mean_coordination": {"mean": 2.896, "standard_error": 0.005}, "formation_energy_ev_per_atom": {"mean": -0.194, "standard_error": 0.004}, "r2scan_gap_ev": {"mean": 0.85, "standard_error": 0.048}, "r2scan_gap_without_tail_states_ev": {"mean": 1.67, "standard_error": 0.04}, "hse06_gap_ev": {"mean": 1.188, "standard_error": 0.052}, "hse06_gap_without_tail_states_ev": {"mean": 2.074, "standard_error": 0.041}, "each_glass_density_g_per_cm3": [4.31, 4.329, 4.325, 4.324, 4.296, 4.31, 4.37, 4.252, 4.288, 4.334, 4.297, 4.304, 4.297, 4.267, 4.397, 4.373], "neighbours": {"Ge": {"Ge": {"number": 0.876, "distance_angstrom": 2.559}, "Si": {"number": 0.003, "distance_angstrom": 2.44}, "Se": {"number": 2.611, "distance_angstrom": 2.511}}, "Si": {"Ge": {"number": 0.016, "distance_angstrom": 2.44}, "Si": {"number": 0.012, "distance_angstrom": 2.331}, "Se": {"number": 3.973, "distance_angstrom": 2.293}}, "Se": {"Ge": {"number": 1.757, "distance_angstrom": 2.511}, "Si": {"number": 0.578, "distance_angstrom": 2.293}}}, "small_cells": {"asked": 6, "relaxed": 6, "with_hse06": 6, "whose_relaxation_ended_early": 0, "with_crystalline_order": 0}, "run_times": ["a learned potential's quench at 0.5 K/ps in LAMMPS, 4 melts to a run, 4 runs (400 atoms): 4,541 to 6,387 s each on 4 vCPUs (AMD EPYC, Intel Xeon).", "a learned potential's quench of 6 small cells in LAMMPS (78 atoms): 339 s on 4 vCPUs (Intel Xeon).", "r²SCAN-D3 relaxation, 6 runs (78 to 82 atoms): 79 to 149 s each on 16 vCPUs (AMD EPYC).", "r²SCAN-D3 single point, 6 runs (78 to 82 atoms): 10 to 35 s each on 16 vCPUs (AMD EPYC, Intel Xeon).", "HSE06 single point, 6 runs (78 to 82 atoms): 24 to 70 s each on 16 vCPUs (AMD EPYC, Intel Xeon)."]}